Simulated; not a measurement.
{"formula": "Sr(OH)2", "space_group": "Pnma", "property": "point defect", "of": {"defect": "Ba on Sr's site"}, "method": {"name": "HSE06 supercell at one k-point, with the atoms held where r²SCAN left them after a search in PBEsol, and corrected for its size", "program": "VASP 6.6.1, with our DFT code for the band gap and the permittivities, and pydefect 0.10.1 for the correction"}, "notes": ["Charges from +2 to −2 were calculated, in a supercell of 80 atoms whose images lie 9.9 Å apart. There, at one mean-value k-point, away from Γ, VASP relaxed 15 defect structures with PBEsol, and then, with r²SCAN, the best at each charge that the defect held. A relaxation stops, often at its first step in the second functional, once it is predicted to gain under 4 meV more in the first or 8 meV in the second, and that gain is counted. One that runs out of steps may have up to 50 meV left. The size correction (after Kumagai and Oba) uses a static permittivity of 8.8 to 9.6 by axis.", "An electron that might trap itself beside it wasn't sought.", "The remaining notes are on the crystal's structure and ground state.", "The gap in r²SCAN is typically 20 to 30% too narrow, by our tests."], "caution": "Some of these results are doubtful; see the notes after them.", "values": {"stable_charges": null, "transition_levels": null}, "structure": {"cell": {"a": 9.833, "b": 3.915, "c": 6.041}, "sites": [["Sr", "4c", 0.1602, 0.25, 0.102], ["O", "4c", 0.3737, 0.25, 0.8706], ["O", "4c", 0.3939, 0.25, 0.3473], ["H", "4c", 0.4093, 0.25, 0.1885], ["H", "4c", 0.4717, 0.25, 0.8718]], "relaxed_in": "r²SCAN", "starting_structure": "a calculated one from the Materials Project"}, "ground_state": {"method": "r²SCAN", "program": "our DFT code", "energy_above_hull_meV_per_atom": 0, "magnetic_order": "none"}, "notes_on_the_results": {"notes": ["VASP then ran HSE06 on two of the defect's structures and on the perfect cell, with the atoms held. Those are the states that were stable in r²SCAN or might become so, and the hybrid hasn't tested any other charge. The valence-band top is the perfect cell's highest level, moved by r²SCAN's step from its k-point to the true top, and the gap of 5.9 eV is HSE06's by our DFT code.", "Its levels in HSE06 aren't settled, since the study in r²SCAN, with self-interaction taken out, traps a hole on it, and the hybrid binds it less than that study does, and by under 0.6 eV if at all, on a structure from that study.", "Counting from the valence-band top, the study from r²SCAN's energies, in the same gap, has (+1/0) at 1.12 eV. That study's energy at a charge of +1 isn't plain r²SCAN's, whose self-interaction tends to spread a carrier. The trapped hole's energy is taken from its orbital, as calculated in the same structure without that carrier. Not all of that study's levels are settled.", "These further numbers aren't settled. By HSE06's own states, at +1 and 0, (+1/0) lies 0.41 eV above the valence-band top.", "The remaining notes are on the crystal's structure and ground state.", "An estimate puts this formula's other structure higher. It rests on a stored DFT result in ABINIT's r²SCAN, shifted by a fit to the scale of our DFT code's r²SCAN. Only the shift depends on a structure that a learned potential relaxed."], "on_the_method": {"known_error": "This sort of defect wasn't checked systematically, but donors' levels deeper than 0.1 eV were 0.3 eV from measured ones on average, and anion vacancies' 0.5 eV."}}, "run_times": {"this_property": ["Our DFT code, r²SCAN single point (20 atoms, 40 k-points): 6 s on 4 vCPUs (Intel Xeon).", "Our DFT code, HSE06 single point with band energies (20 atoms, 30 k-points, bands at 2 k-points): 36 s on 16 vCPUs (AMD EPYC).", "Our DFT code, r²SCAN single point with band energies (20 atoms, 96 k-points, bands at 4 k-points): 15 s on 4 vCPUs (Intel Xeon).", "Our DFT code, r²SCAN DFPT Γ-point phonons, permittivity and Born charges with their ground state (20 atoms, 40 k-points, further k-points of its own for the field's response): 32 s on 16 vCPUs (AMD EPYC).", "pydefect, finite-size charge corrections, 19 runs: 1 to 4 s each on 4 vCPUs (AMD EPYC), summing to 41 s.", "Its runs, timed or not, include those on the perfect crystal, and the semilocal search for the defect's structures."]}}